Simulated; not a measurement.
{"formula": "LiTl3Mn2Cl9", "space_group": "P-3m1", "property": "magnetic ordering temperature, exchange couplings and magnons", "method": {"name": "r²SCAN linear response, with a classical Monte Carlo", "program": "The DFT code and UppASD 6.0.2"}, "notes": ["The spins are turned slightly, with all the electrons free to relax, and the energy is mapped on E = −Σ J e·e over pairs of unit vectors, so a positive J favours parallel spins.", "The response leaves out the U with which the crystal was relaxed.", "The Curie–Weiss temperature is much rougher than an ordering temperature, and can have the wrong sign where couplings compete.", "A coupling's neighbours are the number of such pairs that an atom of its first site has, on average.", "The values leave out spin–orbit coupling.", "The remaining notes are on the crystal's structure and ground state.", "r²SCAN+U can choose the wrong magnetic order, or give one to a crystal that really has none."], "caution": "Some of these results are doubtful; see the notes after them.", "values": {"curie_temperature_K": 253, "mean_field_temperature_K": 462, "curie_weiss_temperature_K": 462, "model_keeps_the_order": true, "magnon_bandwidth_meV": 92, "spin_wave_stiffness_meV_Å2": 150, "exchange_stiffness_pJ_per_m": 1.5, "mean_spins_with_what_they_induce_μB": {"Mn": 4.5}, "chief_couplings": [{"pair": "Mn–Mn", "distance_Å": 5.01, "neighbours": 3, "J_meV": 34.1}, {"pair": "Mn–Mn", "distance_Å": 6.96, "neighbours": 3, "J_meV": 1.0}, {"pair": "Mn–Mn", "distance_Å": 7.0, "neighbours": 6, "J_meV": 2.6}]}, "structure": {"cell": {"a": 7.001, "c": 8.614}, "sites": [["Li", "1a", 0, 0, 0], ["Tl", "1b", 0, 0, 0.5], ["Tl", "2d", "1/3", "2/3", 0.1468], ["Mn", "2d", "1/3", "2/3", 0.6714], ["Cl", "3f", 0.5, 0, 0.5], ["Cl", "6i", 0.1685, 0.8315, 0.8272]], "relaxed_in": "r²SCAN+U (U = 1.7 eV on Mn)", "starting_structure": "a calculated one from the Alexandria database"}, "ground_state": {"method": "r²SCAN+U", "program": "dft", "energy_above_hull_meV_per_atom": 35, "magnetic_order": "ferromagnetic"}, "notes_on_the_results": {"notes": ["An oxide or a halide without a gap is often a false metal, whose couplings can be far from the real crystal's.", "In this calculation it is a metal.", "All of one atom's couplings add up to: Mn +120 meV. The model fades them out between 12 and 24 Å, and each sum is of the faded ones, though the chief couplings are given whole.", "In the model this order is stable against every small turn, so no spiral, canting or other order lies lower.", "The magnons are from linear spin-wave theory without anisotropy. Their stiffness is the geometric mean of three principal values that run from 51 to 260 meV Å². The higher magnons would be broadened by the electrons' spin flips.", "The response is on a k-mesh of 288 points, with a smearing of 0.1 eV.", "A metal's distant couplings converge slowly. In our test on 142 metals of up to 16 atoms, by the force theorem, a k-mesh 1.5 times as fine, with the couplings faded out by 36 Å, changed the mean-field temperature by a median 1%. It changed those stiffnesses and magnon speeds that we would give as values by a median 3%, and one in ten by over 14%, and it reversed the order's stability against small turns in 9 of the metals.", "The remaining notes are on the crystal's structure and ground state.", "The ground state's Fermi level lies about 0.3 eV below a gap of about 3.1 eV, with 1 hole between them for every 15 atoms.", "The crystal comes out as a metal with its U, which suits insulators: a U favours moments, and an order of charges or orbitals that would open a gap can be missed."]}, "run_times": {"this_property": ["r²SCAN single point (15 atoms, 4×4×4 k-mesh, spin-polarised, light settings): 47 s on 4 vCPUs (Intel Xeon).", "r²SCAN single point with exchange couplings (15 atoms, 288 k-points, spin-polarised): 12 min on 4 vCPUs (Intel Xeon).", "UppASD, classical Heisenberg Monte Carlo temperature scan with the model's ground state and spin waves (2 spins and 304 couplings per cell, supercells of some thousands of spins): 2.5 min on 2 vCPUs (AMD EPYC).", "Together these used 56 vCPU-minutes."]}}